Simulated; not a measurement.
{"formula": "C6H6KLiO7", "space_group": "P-1", "property": "orbital make-up of the electronic states", "method": {"name": "r²SCAN+rVV10, with Löwdin's projections of the states", "program": "our DFT code", "known_error": "In our tests on 61 crystals, our DFT code and VASP agreed within 0.05 eV on a centre and 1 point on a share nine times in ten, but another choice of orbitals often changes a share by 10 to 60% of itself, and typically moves a centre by 0.1 eV, or by 0.3 for an early metal's d and 0.7 for a metal's p."}, "notes": ["Our DFT code projects the states on free atoms' orbitals, made orthogonal by Löwdin's method, and our own script averages over energy, so counts and shares are approximate.", "A shell's centre is the mean energy of the middle 80% of its filled states, over all its element's atoms, and its marks are the means around their 10% and 90% points. Its count includes its share of the bonds, so a formally empty shell has one too.", "What a shell has below the lowest energy that is counted, as in the 2s bands of N, O and F, is left out, so its count can be short.", "Energies are from the valence-band top, and states are counted down to −12 eV, or −17 for K 3p. A shell may have gaps between its marks, so its centre is a mean and needn't be a level. Weight in a distant band can pull a mark far out, and the centre too.", "The shares of the highest filled and the lowest empty state are means over any states that are degenerate with them. Those within 0.3 eV can differ, since a flatter band nearby can outweigh that state.", "The rest of the states lies in shells that aren't named, such as most elements' outer s, or in no orbital, as between the atoms. Most metals' empty p shells aren't projected on, so their neighbours' counts and shares take in part of that weight.", "The remaining notes are on the crystal's structure and ground state.", "The gap in r²SCAN+rVV10 is typically 20 to 30% too narrow, by our tests."], "values": {"filled_shells": {"K 3p": {"electrons_per_atom": 6.0, "centre_eV": -10.94, "lower_mark_eV": -11.1, "upper_mark_eV": -10.8}, "H 1s": {"electrons_per_atom": 0.6, "centre_eV": -5.2, "lower_mark_eV": -9.6, "upper_mark_eV": -2.3}, "C 2p": {"electrons_per_atom": 2.3, "centre_eV": -5.03, "lower_mark_eV": -8.7, "upper_mark_eV": -1.6}, "O 2p": {"electrons_per_atom": 4.8, "centre_eV": -2.98, "lower_mark_eV": -7.2, "upper_mark_eV": -0.3}}, "shares_within_0.3_eV_of_the_valence_band_top_percent": {"O 2p": 85, "C 2p": 11, "H 1s": 1, "the rest": 3}, "shares_within_0.3_eV_of_the_conduction_band_bottom_percent": {"C 2p": 52, "O 2p": 32, "H 1s": 8, "the rest": 7}, "shares_of_the_highest_filled_state_percent": {"O 2p": 77, "C 2p": 17, "H 1s": 2, "the rest": 4}, "shares_of_the_lowest_empty_state_percent": {"C 2p": 51, "O 2p": 31, "H 1s": 9, "the rest": 9}}, "structure": {"cell": {"a": 6.185, "b": 6.2, "c": 10.762, "alpha": 93.02, "beta": 103.65, "gamma": 98.66}, "sites": [["K", "2i", 0.2119, 0.295, 0.512], ["Li", "2i", 0.2675, 0.7979, 0.3712], ["H", "2i", 0.1387, 0.4776, 0.8074], ["H", "2i", 0.1667, 0.6949, 0.1306], ["H", "2i", 0.1806, 0.8361, 0.9277], ["H", "2i", 0.3324, 0.1531, 0.1303], ["H", "2i", 0.3902, 0.0366, 0.9007], ["H", "2i", 0.5135, 0.6645, 0.9487], ["C", "2i", 0.0686, 0.0526, 0.7903], ["C", "2i", 0.242, 0.9171, 0.8516], ["C", "2i", 0.3173, 0.7473, 0.7693], ["C", "2i", 0.3606, 0.4821, 0.1952], ["C", "2i", 0.359, 0.8417, 0.6462], ["C", "2i", 0.4613, 0.3006, 0.1457], ["O", "2i", 0.0174, 0.9672, 0.3282], ["O", "2i", 0.0259, 0.1897, 0.8695], ["O", "2i", 0.155, 0.5523, 0.7321], ["O", "2i", 0.264, 0.7349, 0.5399], ["O", "2i", 0.27, 0.5951, 0.1031], ["O", "2i", 0.355, 0.5166, 0.3079], ["O", "2i", 0.488, 0.0225, 0.6625]], "relaxed_in": "r²SCAN+rVV10", "starting_structure": "one from the Crystallography Open Database, whose cell is measured, but whose atoms' places may be assumed or poorly refined"}, "ground_state": {"method": "r²SCAN+rVV10", "program": "our DFT code", "energy_above_hull_meV_per_atom": 120, "magnetic_order": "none"}, "notes_on_the_results": {"notes": ["The highest energy at which K 3p holds most of the states is −10.78 eV, with no empty range between that and the next filled states."]}, "run_times": {"this_property": ["Our DFT code, r²SCAN+rVV10 single point with density of states (42 atoms, 60 k-points, 540-point k-mesh for the density of states): 92 s on 16 vCPUs (AMD EPYC)."]}}